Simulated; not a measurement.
{"formula": "CaZn(AsO4)(OH)", "space_group": "P2_12_12_1", "property": "Seebeck coefficient against doping and temperature", "of": {"carriers": "holes"}, "method": {"name": "Boltzmann equation at a constant relaxation time, on r²SCAN's bands with spin–orbit coupling", "program": "The DFT code and BoltzTraP2 26.3.1", "known_error": "In our only tests with gaps over 1 eV in r²SCAN, on three oxides and TiCoSb, whose gaps reach 2.2 eV, it fell short of all 14 measured coefficients, typically by a third. Our checks add no k-points between the lines that a note describes, so a value can occasionally be off by several times what they show, above all where many bands cross near an edge, as in a supercell."}, "notes": ["Each mass is that of one parabolic band with as many holes and the same conductivity or Seebeck coefficient.", "While one sign of carrier conducts, the coefficient depends on how the relaxation time changes with energy, and not on its length. The second set of values has scattering in proportion to the density of states, which in doped crystals missed measurements by more, nearly always falling short, and sometimes had the wrong sign.", "The highest power factor is sought among the dopings of 10¹⁷ to 10²¹ per cm³ that give the coefficient the carriers' own sign, and leave the Fermi level within 0.5 eV of the gap.", "Doping only moves the Fermi level in the static crystal's bands, which is crude at 10²¹ per cm³. Phonon drag and polarons are left out, and whether the crystal can be so doped or so heated isn't calculated.", "The remaining notes are on the crystal's structure and ground state.", "The gap in r²SCAN is typically 20 to 30% too narrow, by our tests."], "caution": "Some of these results are doubtful; see the notes after them.", "values": {"net_doping_per_cm3": [1e+18, 1e+19, 1e+20, 1e+21], "seebeck_coefficient_microvolt_per_K": {"300 K": [706, 508, 310, 118], "600 K": [757, 558, 360, 159], "900 K": [779, 580, 382, 180]}, "seebeck_coefficient_with_scattering_by_density_of_states_microvolt_per_K": {"300 K": [676, 478, 284, 116], "600 K": [752, 554, 356, 162], "900 K": [779, 581, 382, 182]}, "seebeck_coefficient_by_axis_microvolt_per_K": {"a": {"300 K": [709, 511, 313, 120], "600 K": [757, 558, 359, 157], "900 K": [774, 576, 376, 173]}, "b": {"300 K": [665, 466, 269, 79], "600 K": [755, 557, 360, 183], "900 K": [832, 634, 437, 254]}, "c": {"300 K": [682, 484, 286, 89], "600 K": [758, 560, 362, 178], "900 K": [826, 627, 430, 244]}}, "conductivity_over_relaxation_time_1e18_per_ohm_m_s": {"300 K": [0.0096, 0.096, 0.95, 8.7], "600 K": [0.008, 0.08, 0.8, 7.4], "900 K": [0.0068, 0.068, 0.68, 6.3]}, "conductivity_over_relaxation_time_by_axis_1e18_per_ohm_m_s": {"a": {"300 K": [0.026, 0.26, 2.6, 24], "600 K": [0.022, 0.22, 2.2, 20], "900 K": [0.019, 0.19, 1.9, 17]}, "b": {"300 K": [0.0012, 0.012, 0.12, 0.81], "600 K": [0.00081, 0.0081, 0.08, 0.68], "900 K": [0.00078, 0.0078, 0.078, 0.76]}, "c": {"300 K": [0.0015, 0.015, 0.15, 1.2], "600 K": [0.0011, 0.011, 0.11, 0.95], "900 K": [0.001, 0.01, 0.1, 1.0]}}, "fermi_level_below_the_valence_band_top_eV": {"300 K": [-0.15, -0.09, -0.03, 0.05], "600 K": [-0.35, -0.23, -0.11, 0.03], "900 K": [-0.57, -0.39, -0.21, -0.01]}, "conductivity_mass_in_electron_masses": {"300 K": [2.9, 2.9, 3.0, 3.2], "600 K": [3.5, 3.5, 3.5, 3.8], "900 K": [4.1, 4.1, 4.2, 4.5]}, "seebeck_mass_in_electron_masses": {"300 K": [5.2, 5.2, 5.1, 4.4], "600 K": [3.8, 3.8, 3.8, 3.3], "900 K": [3.0, 3.0, 3.0, 2.7]}, "highest_power_factor_over_relaxation_time_1e10_W_per_m_K2_s": {"300 K": 14, "600 K": 19, "900 K": 20}, "doping_at_that_power_factor_per_cm3": {"300 K": 5e+20, "600 K": 7e+20, "900 K": 9e+20}, "seebeck_coefficient_at_that_power_factor_microvolt_per_K": {"300 K": 175, "600 K": 189, "900 K": 194}, "gap_of_these_bands_eV": 3.5}, "structure": {"cell": {"a": 5.922, "b": 7.496, "c": 9.03}, "sites": [["Ca", "4a", 0.024, 0.1308, 0.1718], ["Zn", "4a", 0.242, 0.2647, 0.5064], ["H", "4a", 0.0218, -0.0059, 0.4796], ["As", "4a", 0.0172, 0.624, 0.6766], ["O", "4a", 0.0083, 0.1079, 0.4272], ["O", "4a", 0.0108, 0.9482, 0.9424], ["O", "4a", 0.0916, 0.793, 0.5623], ["O", "4a", 0.2309, 0.152, 0.7324], ["O", "4a", 0.2433, 0.6036, 0.791]], "relaxed_in": "r²SCAN", "starting_structure": "a measured one from the Crystallography Open Database"}, "ground_state": {"method": "r²SCAN", "program": "dft", "energy_above_hull_meV_per_atom": 0, "magnetic_order": "none"}, "notes_on_the_results": {"notes": ["The bands have a gap of 3.50 eV, against a gap of 3.50 eV without spin–orbit coupling.", "Within 0.3 eV of their top, the valence bands have maxima at Γ (one valley) and at the zone-boundary point k = (0, 0.5, 0.5) (one valley, 0.04 eV lower). Here k is in the reciprocal axes of the conventional cell. Valleys with a barrier of under 15 meV between them count as one. Where two bands cross, the interpolation can make the crossing look like a valley.", "The sums count the calculated bands' states within 1.2 eV of the band edges, with BoltzTraP2's limit on the Fermi function's argument (fd._FD_XMAX) set to 60. For the second set, our script finds the mean squared velocity at each energy in bins of 0.005 meV, on up to eight randomly shifted k-meshes.", "BoltzTraP2 interpolated the bands from 459 k-points that symmetry leaves distinct, and misses further points near the edges by about 1 meV. The crystal's lattice planes lie up to 9.0 Å apart, so each k-point near a band edge was put on a line of 16 across the zone, at right angles to those planes. As a check, the sums were repeated with lines of half as many, and with a Fourier series that is smoother from one line to the next, each time with other random shifts. That changes the given tables of Seebeck coefficients and conductivities by 2% or less, with a coefficient's size taken as at least 86 μV/K and at most 500.", "The values without an axis are for grains of all orientations side by side. It can conduct under 5% as well along b and along c as it does at best, so the coefficient there is of little use."]}, "run_times": {"this_property": ["r²SCAN+SOC single point with band energies, 6 runs (36 atoms, 24 k-points): from 5.3 min (bands at 30 k-points) to 30 min (bands at 121 k-points) on 16 vCPUs, summing to 89 min.", "BoltzTraP2, band interpolation and Boltzmann transport, 3 runs (36 atoms, 24 bands): from 16 s (247 irreducible k-points) to 26 s (459 irreducible k-points) on 4 vCPUs (Intel Xeon), summing to 67 s.", "BoltzTraP2, band interpolation and search for valleys (36 atoms, 24 bands, 104 irreducible k-points): 2 s on 4 vCPUs (AMD EPYC).", "Together these used 24 vCPU-hours."]}}